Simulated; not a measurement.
{"guest": "Ru", "face": "TiN(100)", "about": "Ru in place of N, from the face inwards. That bears on whether it gathers at the face of a growing film of TiN, or is buried in it.", "method": "Plane-wave PAW DFT in VASP 6.6.1, with its usual datasets at 450 eV. rev-vdW-DF2 made the structures, from the proposals of the learned potential PET-MAD. RPBE, BEEF-vdW and r²SCAN+rVV10 are single points on those, with all lengths scaled to each one's own lattice. The face is an ideal one, in a small cell with no other defect, and energies are electronic unless they say otherwise. The slab is Ti48N48, 10.6 Å thick with its lowest 32 atoms held, in a cell of 0.72 nm² by 24.1 Å. Its k-mesh is 3×3 for structures and 4×4 shifted for energies, which are extrapolated from a Gaussian smearing of 0.2 eV, and have a dipole correction. The slab's runs have no spin, and each state was tested for a magnet from one start in rev-vdW-DF2. Against rev-vdW-DF2's, lengths are +1.1% in RPBE, +0.6% in BEEF-vdW, +0.0% in r²SCAN+rVV10. The guest is counted from solid Ru, and the atom that it replaces from NH3 less 3/2 H2, in the gas, which needn't be in equilibrium with this compound.", "search": "One N atom was replaced in each of 3 of its planes. At each site, PET-MAD relaxed 32 starts up to 1.5 Å off the site, and DFT the lowest one or two that stayed within 2.4 Å of it and left the other atoms on theirs. Any structure in which whole planes of the film had slid was set aside, even if lower, since these values are for the unfaulted film. The guest may be lower between the atoms, on top of the face, or where a neighbour has filled the site, none of which is sought here, and nor is any barrier.", "known_errors": ["Our check against measurements, mostly quoted ones, had only lone atoms in pure metals, with no halogen and only two on a lattice site. It added the interstitials' zero-point energies. For the deepest H's energy against the enthalpy of solution in the bulk, in 14 cases (H), rev-vdW-DF2 was off by a mean 0.11 eV (24% of their mean size), and by 21% in the changes between them, which met our mark. The first figure is 42% in RPBE, 52% in BEEF-vdW and 23% in r²SCAN+rVV10. For the face's state against the deepest, beside the enthalpy of segregation, in 15 cases (C, S, Si and H), rev-vdW-DF2 was off by a mean 0.29 eV (23% of their mean size), and by 56% in the changes between them, which missed our mark. The first figure is 25% in RPBE, 25% in BEEF-vdW and 30% in r²SCAN+rVV10. Those on a lattice site were off by 0.70 eV (50%) and 0.75 eV (79%), against measurements that we had marked beforehand as weak.", "In random samples, the differences between a case's states and tops moved by a mean 0.01 eV (1% of their mean size) and at most 0.10 eV, in 174 cases, with two more k-points each way in rev-vdW-DF2. Lone atoms' formation energies then moved by a mean 0.01 eV (1% of their mean size) and at most 0.14 eV, in 171 cases. The Bader charges' grid wasn't tested.", "Our DFT code, a second code with its own datasets, differed on the energies between states and tops by a mean 0.02 eV (1% of their mean size) and at most 0.14 eV, in 122 cases, and in r²SCAN+rVV10 by a mean 0.02 eV (1% of their mean size) and at most 0.15 eV, in 122 cases. It didn't repeat the formation energies.", "On lattice sites, a larger slab moved those differences in rev-vdW-DF2 by a mean 0.11 eV (13% of their mean size) and at most 0.53 eV, in 18 cases, and the formation energies by a mean 0.09 eV (5% of their mean size) and at most 0.59 eV, in 20 cases.", "Between the atoms, a larger slab moved those differences in rev-vdW-DF2 by a mean 0.08 eV (4% of their mean size) and at most 0.37 eV, in 9 cases, and the formation energies by a mean 0.05 eV (4% of their mean size) and at most 0.20 eV, in 9 cases.", "With three times the starts, on the same potential, 1 of 119 states and 1 of 15 tops were new or over 0.05 eV lower."], "sites": [{"site_under_the_outermost_atoms_Å": 0.0, "the_guest_lies": "beside or over the vacancy, rather than in it", "formation_energy_eV": {"rev-vdW-DF2": 3.47, "RPBE": 2.67, "BEEF-vdW": 3.0, "r²SCAN+rVV10": 3.51, "range": "0.84 eV, 27% of their mean size", "signs": "agree"}, "energy_over_that_at_4.3_Å_eV": {"rev-vdW-DF2": -4.13, "RPBE": -4.03, "BEEF-vdW": -4.15, "r²SCAN+rVV10": -4.22, "range": "0.19 eV, 5% of their mean size", "signs": "agree"}, "in_rev-vdW-DF2": {"move_off_the_site_Å": 1.03, "height_over_the_clean_face's_outermost_atoms_Å": 1.03, "nearest_neighbours_Å": {"Ti": [2.48, 2.48, 2.48, 2.48]}, "bader_charge_e": -1.19, "largest_move_of_a_film_atom_Å": 0.1, "it_and_its_neighbours_Å": "Ru 0.00 0.00 1.03; Ti 2.20 0.00 -0.12; Ti 0.00 2.20 -0.12; Ti 0.00 -2.20 -0.12; Ti -2.20 0.00 -0.12"}}, {"site_under_the_outermost_atoms_Å": 2.1, "the_guest_lies": "beside or over the vacancy, rather than in it", "formation_energy_eV": {"rev-vdW-DF2": 6.9, "RPBE": 5.99, "BEEF-vdW": 6.41, "r²SCAN+rVV10": 7.12, "range": "1.13 eV, 17% of their mean size", "signs": "agree"}, "energy_over_that_at_4.3_Å_eV": {"rev-vdW-DF2": -0.69, "RPBE": -0.7, "BEEF-vdW": -0.74, "r²SCAN+rVV10": -0.61, "range": "0.13 eV, 19% of their mean size", "signs": "agree"}, "in_rev-vdW-DF2": {"move_off_the_site_Å": 1.06, "height_over_the_clean_face's_outermost_atoms_Å": -1.14, "nearest_neighbours_Å": {"Ti": [2.19, 2.33, 2.33, 2.62, 2.62, 2.75], "N": [2.26, 2.26]}, "bader_charge_e": -0.86, "largest_move_of_a_film_atom_Å": 1.16, "it_and_its_neighbours_Å": "Ru 0.00 0.00 -1.14; Ti -0.63 0.63 0.85; N 1.87 0.30 0.09; N -0.30 -1.87 0.10; Ti -0.31 -2.02 -2.27; Ti 2.02 0.31 -2.27; Ti -2.39 0.27 -2.18; Ti -0.27 2.39 -2.18; Ti 1.82 -1.82 -0.18"}}, {"site_under_the_outermost_atoms_Å": 4.3, "the_guest_lies": "in the site", "formation_energy_eV": {"rev-vdW-DF2": 7.59, "RPBE": 6.7, "BEEF-vdW": 7.15, "r²SCAN+rVV10": 7.73, "range": "1.03 eV, 14% of their mean size", "signs": "agree"}, "in_rev-vdW-DF2": {"move_off_the_site_Å": 0.13, "height_over_the_clean_face's_outermost_atoms_Å": -4.16, "nearest_neighbours_Å": {"Ti": [2.28, 2.28, 2.28, 2.28, 2.32, 2.35]}, "bader_charge_e": -1.17, "largest_move_of_a_film_atom_Å": 0.39, "it_and_its_neighbours_Å": "Ru 0.00 0.00 -4.16; Ti 0.00 -2.28 -4.22; Ti -2.28 0.00 -4.22; Ti 2.28 0.00 -4.22; Ti 0.00 2.28 -4.22; Ti 0.00 0.00 -6.48; Ti 0.00 0.00 -1.81"}}], "run_times": ["rev-vdW-DF2 single points on a crystal at several volumes in VASP, 2 runs (2 atoms): 370 to 486 s each on 16 vCPUs (AMD EPYC).", "RPBE single points on a crystal at several volumes in VASP, 2 runs (2 atoms): 38 to 45 s each on 16 vCPUs (AMD EPYC).", "BEEF-vdW single points on a crystal at several volumes in VASP, 2 runs (2 atoms): 384 to 399 s each on 16 vCPUs (AMD EPYC).", "r²SCAN+rVV10 single points on a crystal at several volumes in VASP, 2 runs (2 atoms): 128 to 132 s each on 16 vCPUs (AMD EPYC).", "a search with the learned potential PET-MAD, 4 runs (96 atoms): 50 to 200 s each on 16 vCPUs (AMD EPYC, Intel Xeon).", "rev-vdW-DF2 relaxation of a slab in VASP, with the learned potential PET-MAD choosing the steps, 6 runs (96 atoms): 1,297 to 4,532 s each on 16 vCPUs (AMD EPYC, Intel Xeon).", "rev-vdW-DF2 single point on a slab in VASP, with Bader's charges by critic2, 4 runs (96 atoms): 1,274 to 2,988 s each on 16 vCPUs (AMD EPYC, Intel Xeon).", "RPBE, BEEF-vdW and r²SCAN+rVV10 single points on a slab in VASP, 4 runs (96 atoms): 3,764 to 6,830 s each on 16 vCPUs (AMD EPYC, Intel Xeon).", "rev-vdW-DF2 test for spin in VASP, 4 runs (96 atoms): 13,387 to 18,741 s each on 16 vCPUs (AMD EPYC).", "rev-vdW-DF2 relaxation of a molecule, and its single points in four functionals, in VASP, 2 runs (2 to 4 atoms): 132 to 197 s each on 16 vCPUs (AMD EPYC, Intel Xeon)."]}